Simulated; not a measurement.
{"material": "amorphous Y₂Zn₂O₅ on 4H-SiC", "family": "amorphous insulators on GaN and silicon carbide", "design": {"channel": "4H-SiC", "host": "Y", "guest": "Zn", "share": 0.5, "nitrogen": 0}, "what": "one periodic stack of amorphous Y₂Zn₂O₅ and 4H-SiC(0001), with two interfaces", "formula": "Y24Zn24C120H24O72Si120", "method": "Quenched from the melt with the learned potential PET-MAD, and partly relaxed in r²SCAN with the channel's inner planes held. The barriers use this stack's line-up, HSE06 edges for the channel, and dielectric-dependent PBE0 edges for the vibrating glass. The channel is two mirrored halves, whose backs are capped with hydrogen and face each other across a gap.", "check_against_measurements": {"summary": "Barriers for holes were compared with 18 photoemission values from three groups, mostly of simple oxides on GaN. A change of insulator within one group's values was 0.63 eV off, against 1.03 eV for predicting no change, but among the metal oxides alone it was hardly better than predicting no change. Barriers for electrons failed the same check (1.6 eV off, no better than no change), and oxynitrides, the interface's own dipole and the other properties are unchecked.", "properties": {"barrier for holes": {"bar": "missed, with an error in a change of 0.63 eV, where 0.5 was allowed and predicting no change gives 1.03", "least_change_taken_as_resolved": "0.65 eV"}}, "failed": {"barrier for electrons": "an error in a change of 1.63 eV, against a bar of 0.50 and 1.60 for predicting no change"}}, "known_limit": "Against 12 measured cases on GaN and SiC, ten of this method's conduction edges were within about 0.8 eV, as often high as low. MgO's was about 3 eV too low, and that of an oxide of Al and Ti 1.5 eV too high. So a change in the barrier for electrons between insulators was no better than predicting none.", "caveats": ["By our own rule, a cell is partly crystallised if its cations' strongest Bragg peak is over half a perfect crystal's. Glassy ones have 0.15 to 0.4 of it, and some lie between.", "The hybrid's gaps of these glasses can miss those of real films by about 2 eV either way. Silica's is 9.9 eV against a measured 8.9 (Afanas'ev and Stesmans, 2000), and MgO's barriers on GaN are 2.3 eV for holes and 0.1 for electrons, against a measured 1.2 and 2.8 (Supardan and colleagues, 2019)."], "quench_ps": 13.8, "partly_crystallised": false, "strongest_bragg_peak_of_the_cations": 0.484, "barriers_ev": {"electrons": -1.668, "holes": 3.067}, "r2scan_gap_at_one_k_point_ev": 0.135, "largest_force_left_ev_angstrom": 0.086, "structure_from_learned_potential": {"lattice_angstrom": [[9.228, 5.328, 0.0], [-9.228, 5.328, 0.0], [0.0, 0.0, 46.86]], "sites_fractional": [["Si", 0.9993, 0.5081, 0.5862], ["Si", 0.1644, 0.8363, 0.586], ["Si", 0.0007, 0.0031, 0.5851], ["Si", 0.1712, 0.3386, 0.585], ["Si", 0.3302, 0.6719, 0.584], ["Si", 0.3417, 0.1739, 0.5848], ["Si", 0.5034, 0.5047, 0.5832], ["Si", 0.6596, 0.8318, 0.5842], ["Si", 0.5001, 0.0019, 0.5844], ["Si", 0.671, 0.3345, 0.5844], ["Si", 0.8312, 0.6726, 0.5855], ["Si", 0.8377, 0.1694, 0.5859], ["C", 0.1642, 0.6707, 0.5713], ["C", 0.333, 0.0022, 0.572], ["C", 0.1698, 0.1702, 0.572], ["C", 0.3348, 0.5051, 0.5713], ["C", 0.4972, 0.8356, 0.5705], ["C", 0.5052, 0.3377, 0.5707], ["C", 0.6673, 0.6708, 0.5704], ["C", 0.8324, 0.0009, 0.5721], ["C", 0.6696, 0.1672, 0.5716], ["C", 0.8336, 0.505, 0.5719], ["C", 0.0002, 0.8368, 0.5718], ["C", 0.0021, 0.3389, 0.5727], ["Si", 0.1658, 0.6673, 0.5312], ["Si", 0.3328, 0.9999, 0.5314], ["Si", 0.1671, 0.1671, 0.5315], ["Si", 0.3333, 0.5008, 0.5311], ["Si", 0.4994, 0.8337, 0.5308], ["Si", 0.501, 0.3339, 0.5308], ["Si", 0.6671, 0.6674, 0.5308], ["Si", 0.8331, 0.0002, 0.5315], ["Si", 0.6673, 0.1665, 0.5312], ["Si", 0.8335, 0.5011, 0.5315], ["Si", 0.0001, 0.8338, 0.5314], ["Si", 0.0002, 0.3345, 0.5318], ["C", 0.1667, 0.5, 0.5178], ["C", 0.3333, 0.8333, 0.5178], ["C", 0.1667, 1.0, 0.5178], ["C", 0.3333, 0.3333, 0.5178], ["C", 0.5, 0.6667, 0.5178], ["C", 0.5, 0.1667, 0.5178], ["C", 0.6667, 0.5, 0.5178], ["C", 0.8333, 0.8333, 0.5178], ["C", 0.6667, 1.0, 0.5178], ["C", 0.8333, 0.3333, 0.5178], ["C", 0.0, 0.6667, 0.5178], ["C", 0.0, 0.1667, 0.5178], ["Si", 0.1667, 0.5, 0.4774], ["Si", 0.3333, 0.8333, 0.4774], ["Si", 0.1667, 1.0, 0.4774], ["Si", 0.3333, 0.3333, 0.4774], ["Si", 0.5, 0.6667, 0.4774], ["Si", 0.5, 0.1667, 0.4774], ["Si", 0.6667, 0.5, 0.4774], ["Si", 0.8333, 0.8333, 0.4774], ["Si", 0.6667, 1.0, 0.4774], ["Si", 0.8333, 0.3333, 0.4774], ["Si", 0.0, 0.6667, 0.4774], ["Si", 0.0, 0.1667, 0.4774], ["C", 0.1667, 0.6667, 0.4639], ["C", 0.3333, 0.0, 0.4639], ["C", 0.1667, 0.1667, 0.4639], ["C", 0.3333, 0.5, 0.4639], ["C", 0.5, 0.8333, 0.4639], ["C", 0.5, 0.3333, 0.4639], ["C", 0.6667, 0.6667, 0.4639], ["C", 0.8333, 0.0, 0.4639], ["C", 0.6667, 0.1667, 0.4639], ["C", 0.8333, 0.5, 0.4639], ["C", 0.0, 0.8333, 0.4639], ["C", 0.0, 0.3333, 0.4639], ["Si", 0.1667, 0.6667, 0.4236], ["Si", 0.3333, 0.0, 0.4236], ["Si", 0.1667, 0.1667, 0.4236], ["Si", 0.3333, 0.5, 0.4236], ["Si", 0.5, 0.8333, 0.4236], ["Si", 0.5, 0.3333, 0.4236], ["Si", 0.6667, 0.6667, 0.4236], ["Si", 0.8333, 0.0, 0.4236], ["Si", 0.6667, 0.1667, 0.4236], ["Si", 0.8333, 0.5, 0.4236], ["Si", 0.0, 0.8333, 0.4236], ["Si", 0.0, 0.3333, 0.4236], ["C", 1.0, 0.5, 0.4103], ["C", 0.1667, 0.8333, 0.4103], ["C", 0.0, 0.0, 0.4103], ["C", 0.1667, 0.3333, 0.4103], ["C", 0.3333, 0.6667, 0.4103], ["C", 0.3333, 0.1667, 0.4103], ["C", 0.5, 0.5, 0.4103], ["C", 0.6667, 0.8333, 0.4103], ["C", 0.5, 1.0, 0.4103], ["C", 0.6667, 0.3333, 0.4103], ["C", 0.8333, 0.6667, 0.4103], ["C", 0.8333, 0.1667, 0.4103], ["Si", 1.0, 0.5, 0.3699], ["Si", 0.1667, 0.8333, 0.3699], ["Si", 0.0, 0.0, 0.3699], ["Si", 0.1667, 0.3333, 0.3699], ["Si", 0.3333, 0.6667, 0.3699], ["Si", 0.3333, 0.1667, 0.3699], ["Si", 0.5, 0.5, 0.3699], ["Si", 0.6667, 0.8333, 0.3699], ["Si", 0.5, 1.0, 0.3699], ["Si", 0.6667, 0.3333, 0.3699], ["Si", 0.8333, 0.6667, 0.3699], ["Si", 0.8333, 0.1667, 0.3699], ["C", 0.1667, 0.6667, 0.3564], ["C", 0.3333, 0.0, 0.3564], ["C", 0.1667, 0.1667, 0.3564], ["C", 0.3333, 0.5, 0.3564], ["C", 0.5, 0.8333, 0.3564], ["C", 0.5, 0.3333, 0.3564], ["C", 0.6667, 0.6667, 0.3564], ["C", 0.8333, 0.0, 0.3564], ["C", 0.6667, 0.1667, 0.3564], ["C", 0.8333, 0.5, 0.3564], ["C", 0.0, 0.8333, 0.3564], ["C", 0.0, 0.3333, 0.3564], ["H", 0.1667, 0.6667, 0.3336], ["H", 0.3333, 0.0, 0.3336], ["H", 0.1667, 0.1667, 0.3336], ["H", 0.3333, 0.5, 0.3336], ["H", 0.5, 0.8333, 0.3336], ["H", 0.5, 0.3333, 0.3336], ["H", 0.6667, 0.6667, 0.3336], ["H", 0.8333, 0.0, 0.3336], ["H", 0.6667, 0.1667, 0.3336], ["H", 0.8333, 0.5, 0.3336], ["H", 0.0, 0.8333, 0.3336], ["H", 0.0, 0.3333, 0.3336], ["Si", 0.0101, 0.5039, 0.0002], ["Si", 0.1694, 0.8394, 0.0001], ["Si", 0.9956, 0.9964, 0.9994], ["Si", 0.1726, 0.3349, 0.9973], ["Si", 0.3359, 0.6719, 0.9985], ["Si", 0.3405, 0.1727, 0.0005], ["Si", 0.5073, 0.5056, 0.9989], ["Si", 0.6694, 0.8384, 0.9995], ["Si", 0.5044, 0.006, 0.9989], ["Si", 0.6725, 0.3384, 0.9998], ["Si", 0.8395, 0.6667, 0.9988], ["Si", 0.8395, 0.1723, 0.9991], ["C", 0.1726, 0.6727, 0.0136], ["C", 0.3387, 0.0052, 0.0135], ["C", 0.1679, 0.1667, 0.0121], ["C", 0.3374, 0.5035, 0.0117], ["C", 0.5022, 0.8373, 0.0125], ["C", 0.5058, 0.3396, 0.0135], ["C", 0.6725, 0.6711, 0.0125], ["C", 0.8342, 0.0029, 0.0135], ["C", 0.6706, 0.1705, 0.013], ["C", 0.8395, 0.5023, 0.0133], ["C", 0.0005, 0.8339, 0.0135], ["C", 0.0077, 0.3357, 0.0129], ["Si", 0.1679, 0.6677, 0.0535], ["Si", 0.3345, 0.0008, 0.0536], ["Si", 0.1664, 0.1667, 0.053], ["Si", 0.3336, 0.5004, 0.0528], ["Si", 0.5001, 0.8341, 0.0532], ["Si", 0.5011, 0.3346, 0.0536], ["Si", 0.6678, 0.6675, 0.0531], ["Si", 0.8333, 0.0004, 0.0535], ["Si", 0.6672, 0.1672, 0.0533], ["Si", 0.8344, 0.5005, 0.0534], ["Si", 0.9996, 0.8331, 0.0535], ["Si", 0.0017, 0.3335, 0.0532], ["C", 0.1667, 0.5, 0.067], ["C", 0.3333, 0.8333, 0.067], ["C", 0.1667, 1.0, 0.067], ["C", 0.3333, 0.3333, 0.067], ["C", 0.5, 0.6667, 0.067], ["C", 0.5, 0.1667, 0.067], ["C", 0.6667, 0.5, 0.067], ["C", 0.8333, 0.8333, 0.067], ["C", 0.6667, 1.0, 0.067], ["C", 0.8333, 0.3333, 0.067], ["C", 0.0, 0.6667, 0.067], ["C", 0.0, 0.1667, 0.067], ["Si", 0.1667, 0.5, 0.1075], ["Si", 0.3333, 0.8333, 0.1075], ["Si", 0.1667, 1.0, 0.1075], ["Si", 0.3333, 0.3333, 0.1075], ["Si", 0.5, 0.6667, 0.1075], ["Si", 0.5, 0.1667, 0.1075], ["Si", 0.6667, 0.5, 0.1075], ["Si", 0.8333, 0.8333, 0.1075], ["Si", 0.6667, 1.0, 0.1075], ["Si", 0.8333, 0.3333, 0.1075], ["Si", 0.0, 0.6667, 0.1075], ["Si", 0.0, 0.1667, 0.1075], ["C", 0.1667, 0.6667, 0.1209], ["C", 0.3333, 0.0, 0.1209], ["C", 0.1667, 0.1667, 0.1209], ["C", 0.3333, 0.5, 0.1209], ["C", 0.5, 0.8333, 0.1209], ["C", 0.5, 0.3333, 0.1209], ["C", 0.6667, 0.6667, 0.1209], ["C", 0.8333, 0.0, 0.1209], ["C", 0.6667, 0.1667, 0.1209], ["C", 0.8333, 0.5, 0.1209], ["C", 0.0, 0.8333, 0.1209], ["C", 0.0, 0.3333, 0.1209], ["Si", 0.1667, 0.6667, 0.1612], ["Si", 0.3333, 0.0, 0.1612], ["Si", 0.1667, 0.1667, 0.1612], ["Si", 0.3333, 0.5, 0.1612], ["Si", 0.5, 0.8333, 0.1612], ["Si", 0.5, 0.3333, 0.1612], ["Si", 0.6667, 0.6667, 0.1612], ["Si", 0.8333, 0.0, 0.1612], ["Si", 0.6667, 0.1667, 0.1612], ["Si", 0.8333, 0.5, 0.1612], ["Si", 0.0, 0.8333, 0.1612], ["Si", 0.0, 0.3333, 0.1612], ["C", 1.0, 0.5, 0.1745], ["C", 0.1667, 0.8333, 0.1745], ["C", 0.0, 0.0, 0.1745], ["C", 0.1667, 0.3333, 0.1745], ["C", 0.3333, 0.6667, 0.1745], ["C", 0.3333, 0.1667, 0.1745], ["C", 0.5, 0.5, 0.1745], ["C", 0.6667, 0.8333, 0.1745], ["C", 0.5, 1.0, 0.1745], ["C", 0.6667, 0.3333, 0.1745], ["C", 0.8333, 0.6667, 0.1745], ["C", 0.8333, 0.1667, 0.1745], ["Si", 1.0, 0.5, 0.2149], ["Si", 0.1667, 0.8333, 0.2149], ["Si", 0.0, 0.0, 0.2149], ["Si", 0.1667, 0.3333, 0.2149], ["Si", 0.3333, 0.6667, 0.2149], ["Si", 0.3333, 0.1667, 0.2149], ["Si", 0.5, 0.5, 0.2149], ["Si", 0.6667, 0.8333, 0.2149], ["Si", 0.5, 1.0, 0.2149], ["Si", 0.6667, 0.3333, 0.2149], ["Si", 0.8333, 0.6667, 0.2149], ["Si", 0.8333, 0.1667, 0.2149], ["C", 0.1667, 0.6667, 0.2284], ["C", 0.3333, 0.0, 0.2284], ["C", 0.1667, 0.1667, 0.2284], ["C", 0.3333, 0.5, 0.2284], ["C", 0.5, 0.8333, 0.2284], ["C", 0.5, 0.3333, 0.2284], ["C", 0.6667, 0.6667, 0.2284], ["C", 0.8333, 0.0, 0.2284], ["C", 0.6667, 0.1667, 0.2284], ["C", 0.8333, 0.5, 0.2284], ["C", 0.0, 0.8333, 0.2284], ["C", 0.0, 0.3333, 0.2284], ["H", 0.1667, 0.6667, 0.2512], ["H", 0.3333, 0.0, 0.2512], ["H", 0.1667, 0.1667, 0.2512], ["H", 0.3333, 0.5, 0.2512], ["H", 0.5, 0.8333, 0.2512], ["H", 0.5, 0.3333, 0.2512], ["H", 0.6667, 0.6667, 0.2512], ["H", 0.8333, 0.0, 0.2512], ["H", 0.6667, 0.1667, 0.2512], ["H", 0.8333, 0.5, 0.2512], ["H", 0.0, 0.8333, 0.2512], ["H", 0.0, 0.3333, 0.2512], ["Zn", 0.5395, 0.7943, 0.8883], ["Y", 0.6926, 0.6924, 0.936], ["O", 0.4475, 0.8944, 0.7958], ["O", 0.177, 0.1655, 0.7277], ["O", 0.509, 0.5094, 0.6179], ["O", 0.2274, 0.5349, 0.6795], ["Zn", 0.9463, 0.6237, 0.7386], ["O", 0.6676, 0.8426, 0.9642], ["O", 0.4976, 0.293, 0.8915], ["O", 0.6879, 0.1684, 0.7809], ["O", 0.7401, 0.4368, 0.7368], ["O", 0.8594, 0.7358, 0.8024], ["Zn", 0.9258, 0.9865, 0.886], ["Y", 0.1594, 0.1185, 0.94], ["Zn", 0.956, 0.6267, 0.8058], ["O", 0.0702, 0.6522, 0.9092], ["O", 0.2987, 0.9814, 0.7368], ["Zn", 0.3888, 0.0398, 0.6966], ["Y", 0.5556, 0.3816, 0.6482], ["Y", 0.2583, 0.3699, 0.7054], ["O", 0.43, 0.2853, 0.7806], ["Y", 0.3419, 0.4121, 0.8139], ["O", 0.6762, 0.3231, 0.6192], ["Zn", 0.5644, 0.8739, 0.6992], ["O", 0.906, 0.8334, 0.6787], ["O", 0.3538, 0.1869, 0.9657], ["Y", 0.0438, 0.3846, 0.6495], ["Zn", 0.8655, 0.8649, 0.772], ["Y", 0.667, 0.1469, 0.6493], ["O", 0.8367, 0.6532, 0.9635], ["Zn", 0.8931, 0.1862, 0.6997], ["O", 0.5331, 0.1448, 0.8426], ["Y", 0.1884, 0.1535, 0.6475], ["Zn", 0.5338, 0.4881, 0.8852], ["O", 0.1173, 0.1231, 0.8926], ["O", 0.8407, 0.2419, 0.8457], ["O", 0.1598, 0.7989, 0.799], ["O", 0.1984, 0.532, 0.8225], ["O", 0.0246, 0.5079, 0.966], ["Zn", 0.235, 0.6884, 0.7049], ["O", 0.5506, 0.2125, 0.6803], ["O", 0.4991, 0.999, 0.6195], ["O", 0.3641, 0.1918, 0.6193], ["O", 0.9736, 0.5265, 0.7721], ["Y", 0.8714, 0.4868, 0.937], ["O", 0.0687, 0.0384, 0.7782], ["O", 0.4879, 0.4999, 0.7276], ["O", 0.1907, 0.3327, 0.9617], ["O", 0.0612, 0.2158, 0.6772], ["O", 0.3688, 0.3757, 0.668], ["Y", 0.9726, 0.7078, 0.8766], ["Y", 0.6687, 0.0603, 0.822], ["O", 0.6362, 0.8161, 0.6186], ["Y", 0.5097, 0.1889, 0.9347], ["O", 0.3222, 0.6799, 0.6189], ["O", 0.29, 0.0253, 0.9173], ["Y", 0.6806, 0.73, 0.8283], ["Y", 0.2743, 0.8078, 0.9329], ["Zn", 0.0637, 0.1995, 0.759], ["O", 0.6743, 0.3445, 0.9648], ["O", 0.8607, 0.3306, 0.6772], ["Zn", 0.401, 0.572, 0.7541], ["Zn", 0.4535, 0.1962, 0.8135], ["O", 0.1704, 0.8523, 0.9661], ["Y", 0.0808, 0.9305, 0.712], ["O", 0.733, 0.0291, 0.6788], ["Y", 0.6938, 0.0231, 0.9351], ["O", 0.9024, 0.8618, 0.8535], ["Y", 0.3107, 0.7819, 0.8325], ["Y", 0.4231, 0.603, 0.6482], ["O", 0.3911, 0.8611, 0.6811], ["Y", 0.7086, 0.3289, 0.871], ["Zn", 0.1548, 0.5329, 0.7781], ["O", 0.1919, 0.8777, 0.8547], ["O", 0.5075, 0.0128, 0.9634], ["Zn", 0.2981, 0.8517, 0.766], ["O", 0.8832, 0.7723, 0.7386], ["O", 0.9184, 0.5384, 0.8444], ["O", 0.8291, 0.6844, 0.6202], ["O", 0.9975, 0.5216, 0.6214], ["O", 0.9093, 0.2187, 0.7404], ["O", 0.5048, 0.6189, 0.7909], ["O", 0.0005, 0.0069, 0.6202], ["Y", 0.3021, 0.1042, 0.8746], ["O", 0.8466, 0.1709, 0.6213], ["O", 0.2196, 0.0104, 0.6755], ["Zn", 0.8195, 0.3364, 0.7625], ["O", 0.0583, 0.6988, 0.7034], ["O", 0.7395, 0.533, 0.6761], ["O", 0.287, 0.6716, 0.7463], ["O", 0.5168, 0.5181, 0.9636], ["O", 0.5262, 0.5095, 0.8438], ["O", 0.7493, 0.9306, 0.794], ["Zn", 0.548, 0.8101, 0.7769], ["Zn", 0.271, 0.1218, 0.7596], ["O", 0.9807, 0.985, 0.9647], ["O", 0.4854, 0.9142, 0.9083], ["Zn", 0.732, 0.3706, 0.6982], ["O", 0.1807, 0.3435, 0.62], ["O", 0.4793, 0.6028, 0.9084], ["O", 0.8403, 0.1739, 0.9648], ["O", 0.2657, 0.1757, 0.8291], ["O", 0.5465, 0.8307, 0.8463], ["O", 0.7597, 0.5689, 0.8989], ["Zn", 0.3296, 0.8528, 0.6406], ["Y", 0.8043, 0.9124, 0.6493], ["O", 0.3354, 0.6747, 0.9631], ["Zn", 0.7356, 0.0504, 0.7563], ["Zn", 0.0083, 0.4139, 0.8382], ["Y", 0.963, 0.6843, 0.6539], ["O", 0.158, 0.8308, 0.6215], ["O", 0.7335, 0.2602, 0.9117], ["Zn", 0.5606, 0.4015, 0.7522], ["Zn", 0.349, 0.5162, 0.9455], ["Y", 0.7062, 0.6692, 0.7068], ["O", 0.6288, 0.865, 0.7373], ["Y", 0.0791, 0.9415, 0.8196], ["O", 0.7502, 0.8897, 0.9054], ["O", 0.2188, 0.3932, 0.7701], ["O", 0.5986, 0.7335, 0.6767]]}, "structure_after_r2scan": {"lattice_angstrom": [[9.228, 5.328, 0.0], [-9.228, 5.328, 0.0], [0.0, 0.0, 46.86]], "sites_fractional": [["Si", 0.9975, 0.5032, 0.5866], ["Si", 0.161, 0.8313, 0.586], ["Si", 0.9965, 0.9981, 0.5849], ["Si", 0.1701, 0.3345, 0.5855], ["Si", 0.3286, 0.6678, 0.5841], ["Si", 0.3378, 0.168, 0.5846], ["Si", 0.502, 0.5002, 0.5837], ["Si", 0.6566, 0.8287, 0.5839], ["Si", 0.4953, 0.9962, 0.5842], ["Si", 0.6685, 0.3291, 0.5849], ["Si", 0.829, 0.6691, 0.5858], ["Si", 0.8345, 0.1647, 0.5854], ["C", 0.1622, 0.6664, 0.5717], ["C", 0.3295, 0.9977, 0.5719], ["C", 0.1668, 0.166, 0.5724], ["C", 0.3337, 0.5013, 0.5718], ["C", 0.4943, 0.8318, 0.5703], ["C", 0.5029, 0.3333, 0.5712], ["C", 0.6652, 0.6669, 0.5708], ["C", 0.8299, 0.9974, 0.5718], ["C", 0.6664, 0.1627, 0.5717], ["C", 0.8315, 0.5011, 0.5727], ["C", 0.9974, 0.8327, 0.5719], ["C", 0.0007, 0.3353, 0.5731], ["Si", 0.1654, 0.6666, 0.5313], ["Si", 0.3321, 0.999, 0.5313], ["Si", 0.1666, 0.1664, 0.5315], ["Si", 0.3333, 0.5003, 0.5312], ["Si", 0.4988, 0.833, 0.5306], ["Si", 0.5009, 0.3333, 0.531], ["Si", 0.6668, 0.6667, 0.5309], ["Si", 0.8326, 0.9994, 0.5313], ["Si", 0.6666, 0.1656, 0.5312], ["Si", 0.8331, 0.5005, 0.5317], ["Si", 0.9996, 0.833, 0.5314], ["Si", 0.0002, 0.334, 0.5318], ["C", 0.1667, 0.5, 0.5178], ["C", 0.3333, 0.8333, 0.5178], ["C", 0.1667, 1.0, 0.5178], ["C", 0.3333, 0.3333, 0.5178], ["C", 0.5, 0.6667, 0.5178], ["C", 0.5, 0.1667, 0.5178], ["C", 0.6667, 0.5, 0.5178], ["C", 0.8333, 0.8333, 0.5178], ["C", 0.6667, 1.0, 0.5178], ["C", 0.8333, 0.3333, 0.5178], ["C", 0.0, 0.6667, 0.5178], ["C", 0.0, 0.1667, 0.5178], ["Si", 0.1667, 0.5, 0.4774], ["Si", 0.3333, 0.8333, 0.4774], ["Si", 0.1667, 1.0, 0.4774], ["Si", 0.3333, 0.3333, 0.4774], ["Si", 0.5, 0.6667, 0.4774], ["Si", 0.5, 0.1667, 0.4774], ["Si", 0.6667, 0.5, 0.4774], ["Si", 0.8333, 0.8333, 0.4774], ["Si", 0.6667, 1.0, 0.4774], ["Si", 0.8333, 0.3333, 0.4774], ["Si", 0.0, 0.6667, 0.4774], ["Si", 0.0, 0.1667, 0.4774], ["C", 0.1667, 0.6667, 0.4639], ["C", 0.3333, 0.0, 0.4639], ["C", 0.1667, 0.1667, 0.4639], ["C", 0.3333, 0.5, 0.4639], ["C", 0.5, 0.8333, 0.4639], ["C", 0.5, 0.3333, 0.4639], ["C", 0.6667, 0.6667, 0.4639], ["C", 0.8333, 0.0, 0.4639], ["C", 0.6667, 0.1667, 0.4639], ["C", 0.8333, 0.5, 0.4639], ["C", 0.0, 0.8333, 0.4639], ["C", 0.0, 0.3333, 0.4639], ["Si", 0.1667, 0.6667, 0.4236], ["Si", 0.3333, 0.0, 0.4236], ["Si", 0.1667, 0.1667, 0.4236], ["Si", 0.3333, 0.5, 0.4236], ["Si", 0.5, 0.8333, 0.4236], ["Si", 0.5, 0.3333, 0.4236], ["Si", 0.6667, 0.6667, 0.4236], ["Si", 0.8333, 0.0, 0.4236], ["Si", 0.6667, 0.1667, 0.4236], ["Si", 0.8333, 0.5, 0.4236], ["Si", 0.0, 0.8333, 0.4236], ["Si", 0.0, 0.3333, 0.4236], ["C", 1.0, 0.5, 0.4103], ["C", 0.1667, 0.8333, 0.4103], ["C", 0.0, 0.0, 0.4103], ["C", 0.1667, 0.3333, 0.4103], ["C", 0.3333, 0.6667, 0.4103], ["C", 0.3333, 0.1667, 0.4103], ["C", 0.5, 0.5, 0.4103], ["C", 0.6667, 0.8333, 0.4103], ["C", 0.5, 1.0, 0.4103], ["C", 0.6667, 0.3333, 0.4103], ["C", 0.8333, 0.6667, 0.4103], ["C", 0.8333, 0.1667, 0.4103], ["Si", 1.0, 0.5, 0.3699], ["Si", 0.1667, 0.8333, 0.3699], ["Si", 0.0, 0.0, 0.3699], ["Si", 0.1667, 0.3333, 0.3699], ["Si", 0.3333, 0.6667, 0.3699], ["Si", 0.3333, 0.1667, 0.3699], ["Si", 0.5, 0.5, 0.3699], ["Si", 0.6667, 0.8333, 0.3699], ["Si", 0.5, 1.0, 0.3699], ["Si", 0.6667, 0.3333, 0.3699], ["Si", 0.8333, 0.6667, 0.3699], ["Si", 0.8333, 0.1667, 0.3699], ["C", 0.1667, 0.6667, 0.3564], ["C", 0.3333, 0.0, 0.3564], ["C", 0.1667, 0.1667, 0.3564], ["C", 0.3333, 0.5, 0.3564], ["C", 0.5, 0.8333, 0.3564], ["C", 0.5, 0.3333, 0.3564], ["C", 0.6667, 0.6667, 0.3564], ["C", 0.8333, 0.0, 0.3564], ["C", 0.6667, 0.1667, 0.3564], ["C", 0.8333, 0.5, 0.3564], ["C", 0.0, 0.8333, 0.3564], ["C", 0.0, 0.3333, 0.3564], ["H", 0.1667, 0.6667, 0.3336], ["H", 0.3333, 0.0, 0.3336], ["H", 0.1667, 0.1667, 0.3336], ["H", 0.3333, 0.5, 0.3336], ["H", 0.5, 0.8333, 0.3336], ["H", 0.5, 0.3333, 0.3336], ["H", 0.6667, 0.6667, 0.3336], ["H", 0.8333, 0.0, 0.3336], ["H", 0.6667, 0.1667, 0.3336], ["H", 0.8333, 0.5, 0.3336], ["H", 0.0, 0.8333, 0.3336], ["H", 0.0, 0.3333, 0.3336], ["Si", 0.0069, 0.5013, 0.0004], ["Si", 0.1665, 0.8358, 0.0005], ["Si", 0.9932, 0.9936, 0.9999], ["Si", 0.1686, 0.3311, 0.998], ["Si", 0.3331, 0.668, 0.9992], ["Si", 0.3364, 0.1687, 0.0009], ["Si", 0.5032, 0.5015, 0.9997], ["Si", 0.6669, 0.8343, 0.0], ["Si", 0.5013, 0.0016, 0.9996], ["Si", 0.6679, 0.3337, 0.0002], ["Si", 0.8365, 0.663, 0.999], ["Si", 0.8355, 0.1688, 0.9992], ["C", 0.1698, 0.6696, 0.0137], ["C", 0.3358, 0.0019, 0.0136], ["C", 0.1651, 0.1637, 0.0124], ["C", 0.3341, 0.4999, 0.0121], ["C", 0.5, 0.8337, 0.0127], ["C", 0.5022, 0.3358, 0.0136], ["C", 0.6701, 0.6677, 0.0126], ["C", 0.8319, 0.0004, 0.0135], ["C", 0.6677, 0.1673, 0.0132], ["C", 0.8362, 0.4986, 0.0132], ["C", 0.9979, 0.8308, 0.0135], ["C", 0.0041, 0.3327, 0.0128], ["Si", 0.1674, 0.6672, 0.0536], ["Si", 0.334, 0.0003, 0.0537], ["Si", 0.1659, 0.1661, 0.0532], ["Si", 0.3329, 0.4997, 0.0531], ["Si", 0.4997, 0.8334, 0.0534], ["Si", 0.5005, 0.3339, 0.0537], ["Si", 0.6676, 0.667, 0.0533], ["Si", 0.8329, 0.0001, 0.0535], ["Si", 0.6668, 0.1666, 0.0534], ["Si", 0.8339, 0.4998, 0.0535], ["Si", 0.999, 0.8324, 0.0536], ["Si", 0.0009, 0.3328, 0.0532], ["C", 0.1667, 0.5, 0.067], ["C", 0.3333, 0.8333, 0.067], ["C", 0.1667, 1.0, 0.067], ["C", 0.3333, 0.3333, 0.067], ["C", 0.5, 0.6667, 0.067], ["C", 0.5, 0.1667, 0.067], ["C", 0.6667, 0.5, 0.067], ["C", 0.8333, 0.8333, 0.067], ["C", 0.6667, 1.0, 0.067], ["C", 0.8333, 0.3333, 0.067], ["C", 0.0, 0.6667, 0.067], ["C", 0.0, 0.1667, 0.067], ["Si", 0.1667, 0.5, 0.1075], ["Si", 0.3333, 0.8333, 0.1075], ["Si", 0.1667, 1.0, 0.1075], ["Si", 0.3333, 0.3333, 0.1075], ["Si", 0.5, 0.6667, 0.1075], ["Si", 0.5, 0.1667, 0.1075], ["Si", 0.6667, 0.5, 0.1075], ["Si", 0.8333, 0.8333, 0.1075], ["Si", 0.6667, 1.0, 0.1075], ["Si", 0.8333, 0.3333, 0.1075], ["Si", 0.0, 0.6667, 0.1075], ["Si", 0.0, 0.1667, 0.1075], ["C", 0.1667, 0.6667, 0.1209], ["C", 0.3333, 0.0, 0.1209], ["C", 0.1667, 0.1667, 0.1209], ["C", 0.3333, 0.5, 0.1209], ["C", 0.5, 0.8333, 0.1209], ["C", 0.5, 0.3333, 0.1209], ["C", 0.6667, 0.6667, 0.1209], ["C", 0.8333, 0.0, 0.1209], ["C", 0.6667, 0.1667, 0.1209], ["C", 0.8333, 0.5, 0.1209], ["C", 0.0, 0.8333, 0.1209], ["C", 0.0, 0.3333, 0.1209], ["Si", 0.1667, 0.6667, 0.1612], ["Si", 0.3333, 0.0, 0.1612], ["Si", 0.1667, 0.1667, 0.1612], ["Si", 0.3333, 0.5, 0.1612], ["Si", 0.5, 0.8333, 0.1612], ["Si", 0.5, 0.3333, 0.1612], ["Si", 0.6667, 0.6667, 0.1612], ["Si", 0.8333, 0.0, 0.1612], ["Si", 0.6667, 0.1667, 0.1612], ["Si", 0.8333, 0.5, 0.1612], ["Si", 0.0, 0.8333, 0.1612], ["Si", 0.0, 0.3333, 0.1612], ["C", 1.0, 0.5, 0.1745], ["C", 0.1667, 0.8333, 0.1745], ["C", 0.0, 0.0, 0.1745], ["C", 0.1667, 0.3333, 0.1745], ["C", 0.3333, 0.6667, 0.1745], ["C", 0.3333, 0.1667, 0.1745], ["C", 0.5, 0.5, 0.1745], ["C", 0.6667, 0.8333, 0.1745], ["C", 0.5, 1.0, 0.1745], ["C", 0.6667, 0.3333, 0.1745], ["C", 0.8333, 0.6667, 0.1745], ["C", 0.8333, 0.1667, 0.1745], ["Si", 1.0, 0.5, 0.2149], ["Si", 0.1667, 0.8333, 0.2149], ["Si", 0.0, 0.0, 0.2149], ["Si", 0.1667, 0.3333, 0.2149], ["Si", 0.3333, 0.6667, 0.2149], ["Si", 0.3333, 0.1667, 0.2149], ["Si", 0.5, 0.5, 0.2149], ["Si", 0.6667, 0.8333, 0.2149], ["Si", 0.5, 1.0, 0.2149], ["Si", 0.6667, 0.3333, 0.2149], ["Si", 0.8333, 0.6667, 0.2149], ["Si", 0.8333, 0.1667, 0.2149], ["C", 0.1667, 0.6667, 0.2284], ["C", 0.3333, 0.0, 0.2284], ["C", 0.1667, 0.1667, 0.2284], ["C", 0.3333, 0.5, 0.2284], ["C", 0.5, 0.8333, 0.2284], ["C", 0.5, 0.3333, 0.2284], ["C", 0.6667, 0.6667, 0.2284], ["C", 0.8333, 0.0, 0.2284], ["C", 0.6667, 0.1667, 0.2284], ["C", 0.8333, 0.5, 0.2284], ["C", 0.0, 0.8333, 0.2284], ["C", 0.0, 0.3333, 0.2284], ["H", 0.1667, 0.6667, 0.2512], ["H", 0.3333, 0.0, 0.2512], ["H", 0.1667, 0.1667, 0.2512], ["H", 0.3333, 0.5, 0.2512], ["H", 0.5, 0.8333, 0.2512], ["H", 0.5, 0.3333, 0.2512], ["H", 0.6667, 0.6667, 0.2512], ["H", 0.8333, 0.0, 0.2512], ["H", 0.6667, 0.1667, 0.2512], ["H", 0.8333, 0.5, 0.2512], ["H", 0.0, 0.8333, 0.2512], ["H", 0.0, 0.3333, 0.2512], ["Zn", 0.528, 0.7761, 0.8891], ["Y", 0.6825, 0.6792, 0.9372], ["O", 0.4258, 0.8595, 0.7959], ["O", 0.1583, 0.1344, 0.728], ["O", 0.5079, 0.4994, 0.6187], ["O", 0.2069, 0.5025, 0.6801], ["Zn", 0.9235, 0.5859, 0.7385], ["O", 0.6638, 0.8345, 0.9646], ["O", 0.4818, 0.2687, 0.8912], ["O", 0.6705, 0.1317, 0.7803], ["O", 0.7192, 0.399, 0.7366], ["O", 0.8369, 0.6997, 0.8032], ["Zn", 0.9101, 0.9666, 0.8845], ["Y", 0.1524, 0.1125, 0.9402], ["Zn", 0.9326, 0.59, 0.8056], ["O", 0.0554, 0.6336, 0.9091], ["O", 0.2813, 0.9513, 0.7374], ["Zn", 0.3732, 0.011, 0.6965], ["Y", 0.542, 0.3584, 0.6477], ["Y", 0.2382, 0.3376, 0.7047], ["O", 0.4113, 0.2545, 0.7808], ["Y", 0.3189, 0.3797, 0.8149], ["O", 0.673, 0.312, 0.6199], ["Zn", 0.5497, 0.8411, 0.6976], ["O", 0.8891, 0.8031, 0.6802], ["O", 0.3459, 0.1787, 0.9658], ["Y", 0.0238, 0.3543, 0.6483], ["Zn", 0.8435, 0.8265, 0.7723], ["Y", 0.6583, 0.1228, 0.6486], ["O", 0.8305, 0.6448, 0.9635], ["Zn", 0.8771, 0.1521, 0.6989], ["O", 0.5128, 0.1132, 0.8426], ["Y", 0.178, 0.1256, 0.6475], ["Zn", 0.5242, 0.4671, 0.8862], ["O", 0.1022, 0.0973, 0.8924], ["O", 0.8193, 0.2065, 0.8456], ["O", 0.1383, 0.7615, 0.7991], ["O", 0.1756, 0.4986, 0.8231], ["O", 0.0207, 0.506, 0.9661], ["Zn", 0.2179, 0.6576, 0.7048], ["O", 0.5343, 0.1826, 0.6798], ["O", 0.4873, 0.9886, 0.6194], ["O", 0.3559, 0.1785, 0.6195], ["O", 0.9501, 0.4884, 0.7721], ["Y", 0.8599, 0.4672, 0.9379], ["O", 0.0477, 0.0022, 0.778], ["O", 0.4672, 0.4656, 0.728], ["O", 0.1839, 0.3254, 0.9621], ["O", 0.0467, 0.1859, 0.6765], ["O", 0.3533, 0.3449, 0.6685], ["Y", 0.9527, 0.6792, 0.8767], ["Y", 0.6462, 0.0265, 0.8218], ["O", 0.6315, 0.8159, 0.6181], ["Y", 0.4981, 0.173, 0.9357], ["O", 0.3183, 0.6714, 0.6193], ["O", 0.279, 0.0082, 0.9179], ["Y", 0.6577, 0.6972, 0.8286], ["Y", 0.2596, 0.7891, 0.9337], ["Zn", 0.0441, 0.1642, 0.7588], ["O", 0.6648, 0.3346, 0.965], ["O", 0.8471, 0.3003, 0.6781], ["Zn", 0.3759, 0.5295, 0.755], ["Zn", 0.4306, 0.1647, 0.8139], ["O", 0.1659, 0.846, 0.9664], ["Y", 0.063, 0.8977, 0.7128], ["O", 0.7185, 0.9963, 0.6778], ["Y", 0.6857, 0.0109, 0.9358], ["O", 0.8825, 0.8338, 0.8532], ["Y", 0.2896, 0.7482, 0.8328], ["Y", 0.3955, 0.5684, 0.6476], ["O", 0.3736, 0.8314, 0.6818], ["Y", 0.6898, 0.3002, 0.8711], ["Zn", 0.133, 0.5002, 0.7784], ["O", 0.1728, 0.8476, 0.8546], ["O", 0.5038, 0.0055, 0.9639], ["Zn", 0.279, 0.8192, 0.766], ["O", 0.8619, 0.7349, 0.7391], ["O", 0.8969, 0.5053, 0.8447], ["O", 0.8258, 0.6826, 0.621], ["O", 0.994, 0.5107, 0.6222], ["O", 0.8883, 0.1798, 0.7399], ["O", 0.4797, 0.5847, 0.7916], ["O", 0.9908, 0.9973, 0.6201], ["Y", 0.2864, 0.0755, 0.8753], ["O", 0.8426, 0.1652, 0.621], ["O", 0.2007, 0.9782, 0.6762], ["Zn", 0.8005, 0.2977, 0.7609], ["O", 0.0416, 0.6678, 0.7044], ["O", 0.7283, 0.5062, 0.676], ["O", 0.268, 0.6366, 0.7471], ["O", 0.5099, 0.5111, 0.9643], ["O", 0.5061, 0.4775, 0.844], ["O", 0.7257, 0.8922, 0.7938], ["Zn", 0.5241, 0.7741, 0.776], ["Zn", 0.2526, 0.0924, 0.7598], ["O", 0.9778, 0.9823, 0.9651], ["O", 0.4722, 0.8946, 0.9091], ["Zn", 0.7147, 0.3404, 0.6974], ["O", 0.1829, 0.339, 0.6208], ["O", 0.4679, 0.5832, 0.9086], ["O", 0.8322, 0.1692, 0.9646], ["O", 0.2445, 0.1431, 0.829], ["O", 0.5266, 0.8008, 0.8464], ["O", 0.7435, 0.5436, 0.899], ["Zn", 0.3206, 0.8385, 0.6404], ["Y", 0.7942, 0.8787, 0.6484], ["O", 0.3314, 0.6682, 0.9636], ["Zn", 0.7146, 0.0118, 0.7559], ["Zn", 0.9841, 0.3798, 0.8377], ["Y", 0.9541, 0.6625, 0.6536], ["O", 0.1503, 0.8232, 0.6217], ["O", 0.7196, 0.239, 0.9118], ["Zn", 0.5408, 0.3671, 0.7518], ["Zn", 0.3416, 0.5074, 0.9462], ["Y", 0.6871, 0.6373, 0.7063], ["O", 0.608, 0.8286, 0.7366], ["Y", 0.0592, 0.9074, 0.8197], ["O", 0.7387, 0.8723, 0.9056], ["O", 0.1931, 0.3571, 0.7718], ["O", 0.5771, 0.6958, 0.6758]]}, "definitions": "The barrier for holes is the channel's valence edge less the insulator's, and that for electrons is the insulator's conduction edge less the channel's. By our own rule, the glass's valence edge passes over one filled level for every 20 anions, which in oxides usually puts it 0.2 to 0.7 eV under the highest, and with nitrogen can put it further. Its conduction edge passes over up to as many empty levels that are spread over fewer than ten atoms.", "run_times": ["r²SCAN and HSE06 on the channel's crystal (8 atoms): 8 s on 16 vCPUs (Intel Xeon).", "melt, quench and vibrations of the glass with PET-MAD, 6 runs (117 atoms): 1,657 to 2,624 s each on 4 vCPUs (AMD EPYC).", "r²SCAN relaxation of the glass in the DFT code, 6 runs (117 atoms): 136 to 1,255 s each on 16 vCPUs (AMD EPYC, Intel Xeon).", "levels of the glass in the DFT code, once with HSE06 and twice with dielectric-dependent PBE0, 6 runs (117 atoms): 314 to 1,320 s each on 16 vCPUs (AMD EPYC, Intel Xeon).", "melt and quench of the insulator on the channel with PET-MAD, 10 runs (288 atoms): 622 to 1,506 s each on 16 vCPUs (AMD EPYC, Intel Xeon).", "r²SCAN relaxation of the stack in the DFT code, 10 runs (384 atoms): 258 to 739 s each on 16 vCPUs (AMD EPYC, Intel Xeon)."]}